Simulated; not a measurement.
{"material": "amorphous SiO₂/largely crystalline HfO₂ with an oxide layer of 75% Ce and 25% Sc", "family": "dipole layers between amorphous silica and largely crystalline hafnia", "design": {"dopant": "Ce", "codopant": "Sc", "share": 25}, "added_cations_1e14_per_cm2": {"Ce": 5.44, "Sc": 1.81}, "method": "Learned potentials made this structure. NEP89 quenched the two films, and PET-MAD relaxed them, and then, with every mass set to 25 u, melted the middle of the stack at 5000 K, held it at 3200 K for 4.5 ps, cooled it to 1400 K in 9 ps and then to 100 K, and relaxed it. r²SCAN at 500 eV (PAW, Γ point, dipole correction) then relaxed it for up to 12 steps, towards 0.12 eV/Å. Atoms tagged 0 stayed where the potentials put them, and those tagged 2 moved as one body. The undoped stacks' and crystalline oxides' values were calculated beforehand in the DFT code, with the same PAW files. A threshold shift is the vacuum step of a blank, which is the same stack with a layer of HfO₂, less this stack's.", "check_against_measurements": "This method missed its check: for six elements, differences between mean shifts were 0.32 V off, where 0.25 was allowed and predicting no change gives 0.44. That supports a large change's direction, and not its size. The other quantities are unchecked. No measured shift was compared for Ce. Measured with Sc alone, in other stacks: −0.05 V for a whole film of its oxide, with fixed charge taken out (Adachi et al., ECS Transactions 11(4), 157, 2007).", "limits": "There is no silicon channel, gate metal or fixed charge, and the layer was put at the interface by hand. The potentials have no explicit long-range electrostatics. PET-MAD's energies favour large dipoles more than r²SCAN's do, so it probably exaggerates differences between layers. The slab's free faces can set its gap. The melt's height is fixed by an assumed volume for each oxide, which the added thickness mostly repeats.", "note": "This is one small glass. Its step scatters from glass to glass by 0.6 to 1.2 V, depending on the layer, so only the mean of many is a prediction. A state's shares are as the DFT code divides it among the atoms, and another division would give other shares.", "zero_of_the_shifts": "The blank only adds HfO₂ to HfO₂, which should shift nothing, yet its vacuum step lies 0.26 ± 0.05 V from that of the stack with no layer, for an unknown cause. So the zero of these shifts is unsure by about that much, and those from the blank were mostly more negative than the measured ones.", "threshold_shift_of_all_cells_V": {"mean": -0.376, "standard_error": 0.057, "cells": 125, "mean_from_the_stack_with_no_layer": -0.111}, "r2SCAN": {"vacuum_step_hafnia_less_silica_eV": -1.424, "slab_gap_eV": 1.317, "highest_filled_state_shares": {"O": 0.94, "Si": 0.0, "Hf": 0.05, "Ce": 0.0, "Sc": 0.0}, "lowest_empty_state_shares": {"O": 0.03, "Si": 0.0, "Hf": 0.0, "Ce": 0.97, "Sc": 0.0}, "threshold_shift_V": 0.253, "largest_force_left_eV_per_angstrom": 0.074, "dopants": {"Ce": {"effective_coordination_number": 5.25, "oxygen_bond_angstrom": 2.248, "share_of_its_oxygens_on_Si": 0.4, "share_of_its_oxygens_on_Hf": 0.48}, "Sc": {"effective_coordination_number": 5.21, "oxygen_bond_angstrom": 2.083, "share_of_its_oxygens_on_Si": 0.09, "share_of_its_oxygens_on_Hf": 0.73}}, "Si_O_Si_bridges": 40, "oxygens_on_one_Si": 16, "O_O_bonds": 0}, "structure_from_the_learned_potentials": {"cell_angstrom": [10.5, 10.5, 29.0], "elements": "O O O O O Si Si O O O O O O O Si O O Si O O O Si Si Si Si O O Si O O O Si O Si O O O O O O O Si O O O Si O Si O O Si Si O O Si O Si O O Si Si O O O Si O Si O O Si O Si Hf Hf Hf Hf Hf O O O O Hf O O Hf O Hf Hf Hf O O O O Hf O Hf O O O O O O O O O O O O O O O Hf Hf O Hf O Hf O O O Hf O Hf O O O O Hf O Hf O Hf Hf Hf O O O O O O O O O Hf Ce O O Sc O Sc Ce O Ce Ce O O O O O O Ce Ce O O O O O", "tags": "11101111001111100001111010001011000001101101100001000001001011000110000121212121212221212211122211122221221121121221221211112211111121221221221111111111111111111111111", "positions_angstrom": [[0.645, 1.566, 16.194], [2.586, 8.281, 10.766], [2.357, 4.552, 9.905], [6.349, 4.383, 5.69], [6.545, 8.858, 9.373], [7.133, 2.73, 13.437], [3.843, 2.272, 13.344], [5.402, 5.649, 11.553], [3.03, 7.819, 6.042], [0.044, 4.913, 8.42], [10.365, 0.404, 9.78], [7.831, 2.447, 11.991], [7.675, 10.015, 11.437], [7.826, 4.854, 10.898], [5.439, 2.865, 16.512], [4.617, 9.996, 6.21], [5.6, 1.878, 5.696], [1.66, 4.864, 8.476], [2.139, 3.711, 7.444], [3.489, 0.775, 12.945], [7.836, 1.627, 14.371], [7.807, 3.265, 10.625], [2.498, 9.079, 9.363], [7.954, 4.515, 5.954], [6.743, 6.021, 10.723], [3.749, 8.804, 8.391], [10.024, 2.492, 7.375], [2.183, 3.877, 5.823], [6.483, 2.839, 9.836], [4.959, 3.397, 7.769], [2.486, 0.132, 9.904], [1.182, 0.752, 10.652], [3.728, 3.622, 5.393], [8.817, 10.15, 6.09], [9.662, 0.844, 5.358], [1.021, 2.878, 5.228], [1.15, 9.013, 8.388], [4.925, 9.285, 14.638], [6.476, 6.342, 9.151], [2.187, 6.271, 7.881], [1.439, 2.326, 10.774], [2.812, 3.163, 10.613], [5.723, 0.973, 8.168], [9.603, 8.491, 9.948], [0.397, 4.837, 14.561], [6.803, 7.678, 8.241], [1.872, 5.429, 5.415], [10.202, 9.527, 8.872], [5.679, 7.827, 7.072], [7.567, 8.766, 13.973], [5.149, 3.364, 6.141], [10.038, 2.383, 5.748], [9.385, 9.998, 7.591], [8.171, 4.303, 7.569], [5.798, 0.552, 6.586], [3.943, 2.335, 9.824], [9.48, 3.697, 8.317], [8.848, 3.365, 5.208], [3.024, 6.74, 13.475], [4.233, 8.568, 6.877], [6.701, 8.824, 11.007], [9.117, 3.018, 9.721], [7.244, 10.468, 6.207], [8.555, 5.945, 5.437], [9.135, 7.288, 6.157], [3.39, 3.401, 12.117], [5.278, 2.342, 8.927], [8.223, 7.359, 7.516], [0.26, 7.228, 6.334], [1.817, 6.752, 6.37], [8.934, 8.699, 5.355], [5.99, 8.415, 13.791], [1.124, 1.415, 23.356], [4.868, 4.657, 19.505], [3.718, 3.166, 22.271], [8.391, 8.586, 15.877], [8.966, 6.665, 22.248], [0.691, 6.705, 19.646], [2.602, 4.914, 21.976], [4.075, 8.488, 17.76], [7.847, 4.916, 21.963], [0.736, 4.633, 19.722], [5.089, 3.17, 23.745], [7.531, 10.16, 23.781], [6.383, 1.414, 23.367], [6.513, 8.059, 16.544], [3.719, 6.667, 22.268], [8.861, 1.339, 16.02], [8.964, 10.165, 22.247], [2.275, 3.163, 23.792], [1.547, 2.389, 19.258], [2.57, 4.844, 18.962], [9.412, 6.967, 15.284], [6.384, 4.915, 23.365], [10.333, 3.165, 23.723], [1.128, 4.913, 23.358], [9.142, 10.149, 20.109], [9.358, 3.331, 16.111], [7.378, 10.406, 16.602], [5.128, 1.422, 21.786], [5.129, 8.416, 21.784], [7.532, 6.666, 23.779], [2.274, 6.666, 23.785], [4.855, 5.84, 17.83], [7.848, 8.415, 21.96], [10.375, 1.419, 21.766], [3.968, 3.028, 20.245], [9.455, 3.251, 20.067], [10.376, 8.419, 21.768], [7.009, 2.703, 16.963], [2.058, 9.132, 14.868], [6.385, 8.413, 23.363], [6.062, 6.115, 16.346], [7.532, 3.166, 23.781], [1.127, 8.416, 23.356], [4.079, 6.773, 20.096], [3.717, 10.168, 22.268], [5.088, 10.168, 23.74], [5.799, 6.82, 14.288], [2.273, 10.166, 23.789], [3.41, 1.459, 19.001], [5.468, 2.662, 13.298], [7.596, 10.103, 18.639], [7.796, 5.371, 16.822], [10.334, 6.666, 23.722], [5.088, 6.667, 23.744], [0.903, 10.322, 18.795], [4.9, 8.698, 19.619], [7.482, 4.254, 13.873], [0.004, 8.561, 19.138], [1.068, 8.198, 17.364], [8.332, 3.763, 18.114], [8.965, 3.166, 22.248], [10.35, 1.372, 19.639], [2.6, 1.418, 21.973], [10.376, 4.914, 21.77], [8.934, 8.624, 17.955], [2.603, 8.419, 21.975], [5.126, 4.92, 21.785], [9.792, 10.022, 15.622], [10.332, 10.171, 23.722], [7.847, 1.415, 21.97], [5.606, 0.099, 18.52], [5.036, 10.111, 16.53], [9.517, 9.12, 12.024], [10.31, 4.588, 18.039], [6.793, 4.324, 19.263], [8.902, 4.95, 15.053], [4.499, 2.972, 17.872], [1.374, 10.151, 16.525], [4.441, 5.226, 13.397], [6.813, 8.542, 19.538], [1.117, 7.008, 14.822], [2.798, 9.183, 12.775], [5.118, 1.462, 15.776], [7.443, 7.381, 11.35], [3.05, 3.04, 14.543], [2.283, 5.709, 16.194], [0.918, 10.478, 12.064], [8.892, 1.488, 18.205], [2.713, 6.772, 18.055], [1.324, 3.549, 16.01], [3.649, 10.249, 20.153], [3.182, 0.448, 17.226], [5.494, 8.719, 12.185], [0.466, 7.938, 12.924], [5.281, 4.279, 15.636]]}, "structure_after_r2SCAN": {"cell_angstrom": [10.5, 10.5, 29.0], "elements": "O O O O O Si Si O O O O O O O Si O O Si O O O Si Si Si Si O O Si O O O Si O Si O O O O O O O Si O O O Si O Si O O Si Si O O Si O Si O O Si Si O O O Si O Si O O Si O Si Hf Hf Hf Hf Hf O O O O Hf O O Hf O Hf Hf Hf O O O O Hf O Hf O O O O O O O O O O O O O O O Hf Hf O Hf O Hf O O O Hf O Hf O O O O Hf O Hf O Hf Hf Hf O O O O O O O O O Hf Ce O O Sc O Sc Ce O Ce Ce O O O O O O Ce Ce O O O O O", "tags": "11101111001111100001111010001011000001101101100001000001001011000110000121212121212221212211122211122221221121121221221211112211111121221221221111111111111111111111111", "positions_angstrom": [[0.784, 1.65, 16.097], [2.605, 8.269, 10.742], [2.379, 4.566, 9.895], [6.349, 4.383, 5.69], [6.587, 8.887, 9.34], [7.22, 2.809, 13.377], [3.949, 2.346, 13.292], [5.454, 5.65, 11.562], [3.03, 7.819, 6.042], [0.044, 4.913, 8.42], [10.392, 0.413, 9.759], [7.891, 2.477, 11.942], [7.759, 10.043, 11.382], [7.871, 4.883, 10.829], [5.617, 2.966, 16.395], [4.617, 9.996, 6.21], [5.6, 1.878, 5.696], [1.66, 4.864, 8.476], [2.139, 3.711, 7.444], [3.588, 0.86, 12.891], [7.92, 1.701, 14.304], [7.829, 3.288, 10.581], [2.496, 9.075, 9.348], [7.954, 4.515, 5.954], [6.771, 6.039, 10.708], [3.749, 8.804, 8.391], [10.024, 2.492, 7.375], [2.183, 3.877, 5.823], [6.49, 2.862, 9.822], [4.959, 3.397, 7.769], [2.503, 0.121, 9.915], [1.198, 0.773, 10.636], [3.728, 3.622, 5.393], [8.817, 10.15, 6.09], [9.662, 0.844, 5.358], [1.021, 2.878, 5.228], [1.15, 9.013, 8.388], [5.026, 9.378, 14.566], [6.451, 6.36, 9.152], [2.187, 6.271, 7.881], [1.467, 2.346, 10.764], [2.84, 3.181, 10.597], [5.723, 0.973, 8.168], [9.626, 8.496, 9.961], [0.559, 4.955, 14.482], [6.803, 7.678, 8.241], [1.872, 5.429, 5.415], [10.202, 9.527, 8.872], [5.679, 7.827, 7.072], [7.646, 8.841, 13.88], [5.149, 3.364, 6.141], [10.038, 2.383, 5.748], [9.385, 9.998, 7.591], [8.171, 4.303, 7.569], [5.798, 0.552, 6.586], [3.955, 2.32, 9.823], [9.48, 3.697, 8.317], [8.848, 3.365, 5.208], [3.126, 6.871, 13.432], [4.233, 8.568, 6.877], [6.771, 8.862, 10.961], [9.146, 3.001, 9.712], [7.244, 10.468, 6.207], [8.555, 5.945, 5.437], [9.135, 7.288, 6.157], [3.44, 3.462, 12.083], [5.288, 2.345, 8.922], [8.223, 7.359, 7.516], [0.26, 7.228, 6.334], [1.817, 6.752, 6.37], [8.934, 8.699, 5.355], [6.067, 8.488, 13.716], [1.352, 1.538, 23.227], [5.057, 4.787, 19.387], [3.946, 3.288, 22.142], [8.522, 8.696, 15.776], [9.195, 6.788, 22.119], [0.844, 6.803, 19.496], [2.83, 5.037, 21.847], [4.248, 8.618, 17.654], [8.075, 5.039, 21.834], [0.923, 4.748, 19.596], [5.317, 3.292, 23.616], [7.759, 10.282, 23.652], [6.611, 1.536, 23.238], [6.659, 8.146, 16.425], [3.947, 6.79, 22.14], [9.014, 1.434, 15.902], [9.193, 10.288, 22.118], [2.504, 3.286, 23.663], [1.757, 2.478, 19.097], [2.758, 4.962, 18.86], [9.498, 7.076, 15.115], [6.612, 5.038, 23.236], [10.562, 3.288, 23.594], [1.356, 5.035, 23.229], [9.34, 10.275, 19.981], [9.531, 3.422, 15.975], [7.514, 10.515, 16.504], [5.357, 1.544, 21.657], [5.357, 8.538, 21.655], [7.76, 6.788, 23.65], [2.502, 6.788, 23.656], [5.024, 5.967, 17.697], [8.076, 8.537, 21.831], [10.604, 1.541, 21.637], [4.179, 3.148, 20.117], [9.66, 3.367, 19.928], [10.604, 8.542, 21.639], [7.183, 2.807, 16.848], [2.184, 9.218, 14.78], [6.613, 8.535, 23.234], [6.243, 6.208, 16.231], [7.76, 3.289, 23.652], [1.356, 8.539, 23.227], [4.284, 6.89, 19.966], [3.945, 10.291, 22.139], [5.316, 10.291, 23.611], [5.865, 6.899, 14.203], [2.501, 10.288, 23.66], [3.674, 1.571, 18.881], [5.559, 2.766, 13.222], [7.761, 10.282, 18.536], [7.979, 5.459, 16.694], [10.563, 6.789, 23.593], [5.316, 6.79, 23.615], [1.058, 10.405, 18.633], [5.085, 8.813, 19.512], [7.604, 4.327, 13.789], [0.145, 8.665, 18.994], [1.202, 8.266, 17.222], [8.512, 3.868, 17.983], [9.193, 3.289, 22.119], [10.559, 1.49, 19.505], [2.828, 1.54, 21.844], [10.604, 5.036, 21.641], [9.077, 8.78, 17.822], [2.831, 8.542, 21.846], [5.354, 5.043, 21.656], [9.921, 10.116, 15.459], [10.56, 10.294, 23.593], [8.075, 1.537, 21.841], [5.756, 0.283, 18.42], [5.195, 10.229, 16.427], [9.575, 9.136, 12.038], [10.526, 4.671, 17.884], [6.979, 4.452, 19.118], [9.053, 5.041, 14.913], [4.679, 3.092, 17.743], [1.537, 10.263, 16.431], [4.453, 5.29, 13.392], [6.994, 8.707, 19.403], [1.223, 7.105, 14.765], [2.865, 9.257, 12.699], [5.282, 1.573, 15.652], [7.473, 7.403, 11.32], [3.184, 3.129, 14.501], [2.468, 5.795, 16.08], [0.948, 10.538, 12.066], [9.076, 1.606, 18.077], [2.89, 6.886, 17.936], [1.45, 3.653, 15.969], [3.832, 10.354, 20.033], [3.345, 0.561, 17.107], [5.553, 8.792, 12.12], [0.623, 8.019, 12.865], [5.437, 4.375, 15.524]]}, "run_times": ["melt and quench of 2 cells with the learned potential PET-MAD, 64 runs (167 atoms): 2,553 to 7,236 s each on 4 vCPUs (AMD EPYC, Intel Xeon).", "r²SCAN relaxation, 128 runs (167 atoms): 514 to 8,829 s each on 16 vCPUs (AMD EPYC, Intel Xeon).", "HSE06 single point, 4 runs (167 atoms): 463 to 1,348 s each on 16 vCPUs (AMD EPYC, Intel Xeon)."]}